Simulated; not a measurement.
{"material": "RhGa on F-terminated diamond(111)", "family": "contacts to diamond", "design": {"semiconductor": "diamond", "face": "(111)", "contact": "RhGa", "termination": "F"}, "name": "RhGa on F-terminated diamond(111)", "semiconductor": "diamond", "semiconductor_face": "(111)", "contact": "RhGa", "contact_structure": "relaxed from COD 1540930", "contact_space_group": "Pm-3m", "spin": "none, so any magnetic order is left out", "terminating_element": "F", "segregated_element": null, "method": "Periodic cells of alternating semiconductor and contact, each with two interfaces and its own orientation of the contact, which takes the strain. The learned potential PET-MAD chose each cell's endings and arrangement. Our DFT code then relaxed all but the semiconductor's middle in r²SCAN (PAW, 480 eV). A barrier joins r²SCAN's Fermi level to the bulk's HSE06 band edges through the electrostatic potential in that middle, with spin–orbit coupling in the valence edge. It and the interface energy are means of the cell's two interfaces. The interface energy is against the bulk semiconductor and the strained contact, whose strain energy is the learned potential's, at the chemical potentials given, which are in the middle of any range that is left free, and against the pure element for any added atoms. That with no reservoir has each cell at the potentials that favour it least, of those that the two crystals allow. A relaxation has settled once its forces are under 0.12 eV/Å and the next step promises under 0.03 eV, or once they are under 0.35 eV/Å and two steps have gained under 0.03 eV.", "check_against_measurements": {"summary": "This method failed its comparison with measurements on such contacts. Against published hole barriers of 38 contacts on bare or terminated diamond, it was 0.62 eV off (root mean square), and 0.31 eV too high on average. The difference between two contacts or terminations was 0.66 eV off, which ties with the 0.67 eV of predicting none. Compounds and interface energies are unchecked. That comparison came before terminated faces were made to keep their order, and a rerun of most of those cases was no better. The calculated gap is 5.30 eV, against a measured 5.47 (as quoted by Baumann and Nemanich, Journal of Applied Physics 83, 2072, 1998). So these values are this method's, and aren't known to be a real contact's.", "properties": {}}, "notes": ["the interface energy includes the added atoms' binding, against their own gas or crystal, so it can be negative", "every interface is clean and at 0 K; the search lets the outer 3 to 4 Å of each crystal mix, which for a reactive metal can take up most or all of the contact, as that may be only 11 Å thick", "the search is short and can miss the lowest arrangement, and the barriers have no image lowering or band bending", "the k-mesh is shifted to leave out the zone's centre, so states at a band's very edge aren't sampled; a negative barrier means that the Fermi level lies in the band, and its size is rough", "VASP supplied the band edges' small steps from the k-mesh to the true extrema, and the spin–orbit shift", "each face has one terminating atom for each of its outer atoms, and the search favoured arrangements that keep that layer on it under the contact"], "electron_barrier_eV": 0.84, "hole_barrier_eV": 4.46, "hse06_band_gap_eV": 5.3, "interface_energy_J_per_m2": -4.29, "interface_energy_with_no_reservoir_J_per_m2": -4.01, "values_are": "means over the cells", "cells_without_a_result": 0, "barrier_standard_error_eV": 0.43, "barrier_standard_error_is": "from these cells' scatter", "chemical_potentials_against_the_elements_eV": {"C": 0.0, "Rh": -0.73, "Ga": -0.73}, "cells": [{"contact_face": "(100)", "contact_strains_percent": [2.7, -1.2], "area_angstrom2": 27.4, "formula": "C100F10Ga13Rh12", "electron_barrier_eV": 0.41, "hole_barrier_eV": 4.89, "interface_energy_J_per_m2": -4.32, "k_mesh": [6, 4, 1], "largest_force_eV_per_angstrom": 0.202, "relaxation_settled": true, "thickest_mixed_layer_angstrom": 0.0, "contact_atoms": 25, "contact_atoms_over_3.6_angstrom_from_the_semiconductors": 25, "structure_from_the_learned_potential": {"lattice_angstrom": [[0.0, 4.361, 0.0], [-6.294, -2.18, 0.0], [-2.504, -0.379, 38.213]], "species": ["Ga", "Ga", "Ga", "Rh", "Rh", "Rh", "Ga", "Ga", "F", "F", "F", "F", "F", "C", "C", "C", "C", "C", "C", "C", "C", "C", "C", "C", "C", "C", "C", "C", "C", "C", "C", "C", "C", "C", "C", "C", "C", "C", "C", "C", "C", "C", "C", "C", "C", "C", "C", "C", "C", "C", "C", "C", "C", "C", "C", "C", "C", "C", "C", "C", "C", "C", "C", "C", "C", "C", "C", "C", "C", "C", "C", "C", "C", "C", "C", "C", "C", "C", "C", "C", "C", "C", "C", "C", "C", "C", "C", "C", "C", "C", "C", "C", "C", "C", "C", "C", "C", "C", "C", "C", "C", "C", "C", "C", "C", "C", "C", "C", "C", "C", "C", "C", "C", "F", "F", "F", "F", "F", "Ga", "Ga", "Rh", "Rh", "Rh", "Ga", "Ga", "Ga", "Rh", "Rh", "Rh", "Ga", "Ga", "Ga", "Rh", "Rh", "Rh"], "cartesian_positions_angstrom": [[-3.968, 2.735, -17.16], [-1.897, 0.555, -17.158], [-6.08, 0.554, -17.034], [-6.082, -1.626, -15.755], [-3.939, 0.558, -15.626], [-1.924, 2.739, -15.624], [-4.115, -1.624, -14.301], [-1.752, 0.557, -14.295], [-3.766, 2.172, -11.893], [-1.26, 2.19, -11.89], [-5.035, 0.002, -11.897], [-6.295, -2.178, -11.89], [-2.529, -0.003, -11.894], [-5.036, 0.001, -10.514], [-6.294, -2.179, -10.508], [-1.255, 2.18, -10.508], [-3.777, 2.182, -10.498], [-2.515, 0.002, -10.498], [-5.036, -1.451, -10.017], [-6.293, 0.729, -10.015], [-1.256, 0.728, -10.015], [-2.515, 2.906, -10.017], [-3.778, 0.727, -10.016], [-5.032, -1.453, -8.469], [-1.256, 0.729, -8.467], [-6.292, 0.726, -8.466], [-3.775, 0.729, -8.468], [-2.516, 2.905, -8.467], [-1.257, 3.636, -7.953], [-3.776, -0.725, -7.954], [-5.032, 1.454, -7.954], [-6.291, -0.728, -7.952], [-2.516, 1.452, -7.952], [-1.259, 3.637, -6.413], [-2.517, 1.456, -6.413], [-3.773, -0.726, -6.414], [-5.036, 1.454, -6.414], [-6.294, -0.726, -6.412], [-5.034, 0.0, -5.903], [-3.776, 2.18, -5.904], [-1.257, 2.183, -5.904], [0.001, 4.361, -5.903], [-2.517, 0.003, -5.902], [-5.033, 0.001, -4.363], [-3.772, 2.182, -4.364], [-2.515, 0.001, -4.365], [0.002, 0.001, -4.364], [-1.257, 2.18, -4.364], [-5.032, -1.454, -3.851], [-2.514, 2.911, -3.85], [-3.773, 0.727, -3.851], [0.001, 2.909, -3.851], [-1.256, 0.726, -3.85], [-5.036, -1.454, -2.313], [-2.518, 2.907, -2.313], [-3.777, 0.727, -2.313], [0.0, 2.907, -2.313], [-1.259, 0.727, -2.313], [-3.777, -0.727, -1.799], [-1.259, 3.634, -1.799], [-2.518, 1.454, -1.799], [-5.036, 1.454, -1.799], [0.0, 1.454, -1.799], [-3.777, -0.727, -0.257], [-1.259, 3.634, -0.257], [-2.518, 1.454, -0.257], [-5.036, 1.454, -0.257], [0.0, 1.454, -0.257], [-2.518, 0.0, 0.257], [0.0, 4.361, 0.257], [-1.259, 2.18, 0.257], [-3.777, 2.18, 0.257], [-5.036, 0.0, 0.257], [-2.518, 0.0, 1.799], [0.0, 4.361, 1.799], [-1.259, 2.18, 1.799], [-3.777, 2.18, 1.799], [-5.036, 0.0, 1.799], [-1.259, 0.727, 2.313], [-5.036, -1.454, 2.313], [0.0, 2.907, 2.313], [-2.518, 2.907, 2.313], [-3.777, 0.727, 2.313], [-1.26, 0.724, 3.854], [-5.039, -1.456, 3.848], [-0.001, 2.905, 3.849], [-2.52, 2.907, 3.852], [-3.782, 0.726, 3.849], [-2.522, 1.452, 4.364], [-1.259, 3.632, 4.365], [-6.296, -0.728, 4.363], [-5.038, 1.451, 4.362], [-3.779, -0.729, 4.362], [-1.26, 3.63, 5.906], [-5.037, 1.453, 5.902], [-2.518, 1.452, 5.907], [-3.778, -0.726, 5.904], [-0.008, 1.454, 5.904], [-2.518, -0.002, 6.418], [-1.263, 2.182, 6.418], [-5.041, -0.002, 6.418], [-3.777, 2.18, 6.415], [-6.296, 2.181, 6.42], [-5.039, -0.002, 7.965], [-1.262, 2.183, 7.962], [-3.778, 2.183, 7.964], [-0.003, 4.363, 7.966], [-2.516, 0.003, 7.961], [-3.78, 0.726, 8.449], [-6.296, 0.727, 8.458], [-5.036, -1.454, 8.46], [-2.518, 2.911, 8.444], [-1.26, 0.732, 8.464], [-6.3, 0.724, 9.839], [-5.029, -1.455, 9.843], [-3.768, 0.742, 9.846], [-2.527, 2.926, 9.842], [-1.266, 0.733, 9.847], [-4.524, 0.162, 12.228], [-2.16, 2.342, 12.231], [-4.346, 2.344, 13.556], [-2.334, 0.163, 13.557], [-0.192, 2.347, 13.684], [-0.19, 0.167, 14.966], [-4.376, 0.167, 15.089], [-2.303, 2.348, 15.091], [-4.396, 2.349, 16.581], [-2.281, 0.169, 16.567], [-0.191, 2.35, 16.62], [-4.387, 0.171, 18.072], [-2.291, 2.352, 18.083], [-0.19, 0.171, 18.061], [-4.38, 2.352, 19.562], [-2.291, 0.172, 19.523], [-0.2, 2.353, 19.576]]}, "structure_relaxed_in_r2scan": {"lattice_angstrom": [[0.0, 4.361, 0.0], [-6.294, -2.18, 0.0], [-2.521, -0.424, 39.436]], "species": ["Ga", "Ga", "Ga", "Rh", "Rh", "Rh", "Ga", "Ga", "F", "F", "F", "F", "F", "C", "C", "C", "C", "C", "C", "C", "C", "C", "C", "C", "C", "C", "C", "C", "C", "C", "C", "C", "C", "C", "C", "C", "C", "C", "C", "C", "C", "C", "C", "C", "C", "C", "C", "C", "C", "C", "C", "C", "C", "C", "C", "C", "C", "C", "C", "C", "C", "C", "C", "C", "C", "C", "C", "C", "C", "C", "C", "C", "C", "C", "C", "C", "C", "C", "C", "C", "C", "C", "C", "C", "C", "C", "C", "C", "C", "C", "C", "C", "C", "C", "C", "C", "C", "C", "C", "C", "C", "C", "C", "C", "C", "C", "C", "C", "C", "C", "C", "C", "C", "F", "F", "F", "F", "F", "Ga", "Ga", "Rh", "Rh", "Rh", "Ga", "Ga", "Ga", "Rh", "Rh", "Rh", "Ga", "Ga", "Ga", "Rh", "Rh", "Rh"], "cartesian_positions_angstrom": [[-3.959, 2.75, -17.853], [-1.896, 0.567, -17.85], [-6.074, 0.567, -17.697], [-6.075, -1.613, -16.412], [-3.939, 0.571, -16.321], [-1.914, 2.745, -16.317], [-4.086, -1.608, -15.022], [-1.769, 0.564, -15.02], [-3.771, 2.179, -11.883], [-1.259, 2.183, -11.891], [-5.038, -0.003, -11.889], [-6.297, -2.181, -11.885], [-2.516, -0.003, -11.888], [-5.036, -0.002, -10.528], [-6.296, -2.183, -10.53], [-1.258, 2.181, -10.532], [-3.776, 2.18, -10.525], [-2.516, -0.002, -10.524], [-5.036, -1.458, -10.026], [-6.296, 0.726, -10.026], [-1.256, 0.729, -10.027], [-2.516, 2.904, -10.026], [-3.775, 0.728, -10.023], [-5.036, -1.455, -8.478], [-1.258, 0.727, -8.479], [-6.295, 0.727, -8.478], [-3.776, 0.725, -8.476], [-2.518, 2.904, -8.478], [-1.26, 3.634, -7.966], [-3.777, -0.728, -7.964], [-5.034, 1.452, -7.964], [-6.294, -0.726, -7.962], [-2.517, 1.451, -7.963], [-1.26, 3.633, -6.425], [-2.518, 1.452, -6.422], [-3.778, -0.728, -6.424], [-5.036, 1.452, -6.423], [-6.294, -0.728, -6.421], [-5.035, -0.0, -5.909], [-3.777, 2.18, -5.909], [-1.258, 2.18, -5.909], [-0.0, 4.358, -5.91], [-2.518, -0.002, -5.908], [-5.036, -0.001, -4.367], [-3.778, 2.18, -4.366], [-2.518, -0.002, -4.365], [-0.002, -0.001, -4.368], [-1.26, 2.18, -4.367], [-5.037, -1.455, -3.854], [-2.518, 2.905, -3.853], [-3.776, 0.726, -3.853], [0.0, 2.906, -3.853], [-1.258, 0.727, -3.853], [-5.036, -1.454, -2.313], [-2.518, 2.907, -2.313], [-3.777, 0.727, -2.313], [0.0, 2.907, -2.313], [-1.259, 0.727, -2.313], [-3.777, -0.727, -1.799], [-1.259, 3.634, -1.799], [-2.518, 1.454, -1.799], [-5.036, 1.454, -1.799], [0.0, 1.454, -1.799], [-3.777, -0.727, -0.257], [-1.259, 3.634, -0.257], [-2.518, 1.454, -0.257], [-5.036, 1.454, -0.257], [0.0, 1.454, -0.257], [-2.518, 0.0, 0.257], [0.0, 4.361, 0.257], [-1.259, 2.18, 0.257], [-3.777, 2.18, 0.257], [-5.036, 0.0, 0.257], [-2.518, 0.0, 1.799], [0.0, 4.361, 1.799], [-1.259, 2.18, 1.799], [-3.777, 2.18, 1.799], [-5.036, 0.0, 1.799], [-1.259, 0.727, 2.313], [-5.036, -1.454, 2.313], [0.0, 2.907, 2.313], [-2.518, 2.907, 2.313], [-3.777, 0.727, 2.313], [-1.259, 0.727, 3.854], [-5.034, -1.454, 3.852], [0.002, 2.907, 3.853], [-2.518, 2.908, 3.854], [-3.776, 0.727, 3.855], [-2.517, 1.455, 4.367], [-1.258, 3.632, 4.367], [-6.293, -0.729, 4.366], [-5.034, 1.454, 4.367], [-3.776, -0.726, 4.368], [-1.258, 3.636, 5.906], [-5.035, 1.453, 5.908], [-2.518, 1.455, 5.906], [-3.778, -0.728, 5.908], [0.001, 1.454, 5.906], [-2.518, 0.002, 6.418], [-1.258, 2.18, 6.417], [-5.036, -0.0, 6.423], [-3.776, 2.18, 6.42], [-6.294, 2.18, 6.42], [-5.037, 0.002, 7.972], [-1.26, 2.183, 7.966], [-3.778, 2.176, 7.968], [0.002, 4.365, 7.968], [-2.518, 0.0, 7.968], [-3.777, 0.724, 8.472], [-6.297, 0.731, 8.472], [-5.035, -1.453, 8.473], [-2.519, 2.907, 8.467], [-1.258, 0.729, 8.472], [-6.302, 0.73, 9.828], [-5.032, -1.454, 9.831], [-3.772, 0.72, 9.832], [-2.523, 2.912, 9.83], [-1.267, 0.728, 9.831], [-4.508, 0.146, 12.834], [-2.195, 2.317, 12.836], [-4.365, 2.326, 14.122], [-2.34, 0.139, 14.132], [-0.204, 2.324, 14.212], [-0.204, 0.144, 15.5], [-4.385, 0.144, 15.655], [-2.319, 2.322, 15.658], [-4.416, 2.325, 17.127], [-2.288, 0.142, 17.131], [-0.203, 2.325, 17.138], [-4.4, 0.144, 18.619], [-2.304, 2.324, 18.632], [-0.201, 0.145, 18.605], [-4.384, 2.324, 20.11], [-2.302, 0.143, 20.098], [-0.217, 2.327, 20.107]]}}, {"contact_face": "(111)", "contact_strains_percent": [2.7, 2.7], "area_angstrom2": 32.9, "formula": "C132F12Ga16Rh14", "electron_barrier_eV": 1.26, "hole_barrier_eV": 4.03, "interface_energy_J_per_m2": -4.26, "k_mesh": [6, 4, 1], "largest_force_eV_per_angstrom": 0.192, "relaxation_settled": true, "thickest_mixed_layer_angstrom": 0.0, "contact_atoms": 30, "contact_atoms_over_3.6_angstrom_from_the_semiconductors": 30, "structure_from_the_learned_potential": {"lattice_angstrom": [[0.0, 4.361, 0.0], [-7.553, 0.0, 0.0], [-2.541, 1.439, 40.555]], "species": ["Rh", "Rh", "Ga", "Ga", "Rh", "Rh", "Ga", "Ga", "F", "F", "F", "F", "F", "F", "C", "C", "C", "C", "C", "C", "C", "C", "C", "C", "C", "C", "C", "C", "C", "C", "C", "C", "C", "C", "C", "C", "C", "C", "C", "C", "C", "C", "C", "C", "C", "C", "C", "C", "C", "C", "C", "C", "C", "C", "C", "C", "C", "C", "C", "C", "C", "C", "C", "C", "C", "C", "C", "C", "C", "C", "C", "C", "C", "C", "C", "C", "C", "C", "C", "C", "C", "C", "C", "C", "C", "C", "C", "C", "C", "C", "C", "C", "C", "C", "C", "C", "C", "C", "C", "C", "C", "C", "C", "C", "C", "C", "C", "C", "C", "C", "C", "C", "C", "C", "C", "C", "C", "C", "C", "C", "C", "C", "C", "C", "C", "C", "C", "C", "C", "C", "C", "C", "C", "C", "C", "C", "C", "C", "C", "C", "C", "C", "C", "C", "C", "C", "F", "F", "F", "F", "F", "F", "Ga", "Ga", "Rh", "Rh", "Ga", "Ga", "Rh", "Rh", "Ga", "Ga", "Rh", "Rh", "Ga", "Ga", "Rh", "Rh", "Ga", "Ga", "Rh", "Rh", "Ga", "Ga"], "cartesian_positions_angstrom": [[0.004, 4.373, -16.98], [-3.773, 2.193, -16.98], [-5.03, 4.37, -15.829], [-1.254, 2.19, -15.829], [-6.288, 2.189, -15.297], [-2.512, 4.37, -15.297], [0.004, 4.368, -14.423], [-3.772, 2.188, -14.423], [-6.282, 2.187, -11.885], [-5.043, 0.014, -11.885], [-7.555, 0.006, -11.887], [-2.527, 0.008, -11.897], [-3.776, 2.198, -11.886], [-1.256, 2.187, -11.892], [-6.294, 2.187, -10.512], [-5.039, 0.009, -10.507], [-2.52, 0.007, -10.519], [-1.257, 2.184, -10.513], [-3.777, 2.19, -10.5], [-7.555, 0.003, -10.498], [-6.299, 0.737, -10.014], [-5.041, 2.916, -10.015], [-1.264, 0.73, -10.013], [0.001, 2.909, -10.01], [-2.515, 2.917, -10.014], [-3.777, 0.733, -10.016], [-6.298, 0.733, -8.47], [-0.004, 2.915, -8.468], [-5.039, 2.913, -8.47], [-1.261, 0.733, -8.469], [-3.778, 0.736, -8.472], [-2.523, 2.917, -8.468], [-0.003, 1.461, -7.955], [-2.52, 1.462, -7.957], [-6.298, 3.643, -7.954], [-5.039, 1.458, -7.954], [-3.783, 3.646, -7.957], [-1.263, 3.642, -7.954], [-7.56, 1.457, -6.414], [-2.518, 1.462, -6.417], [-3.778, 3.643, -6.418], [-5.037, 1.46, -6.413], [-6.3, 3.638, -6.414], [-1.264, 3.643, -6.416], [-1.261, 2.19, -5.905], [-7.558, 0.003, -5.901], [-2.521, 0.009, -5.904], [-6.3, 2.184, -5.905], [-5.039, 0.004, -5.907], [-3.776, 2.19, -5.908], [-1.26, 2.184, -4.365], [-0.002, 0.002, -4.359], [-5.038, 0.005, -4.363], [-2.519, 0.002, -4.36], [-3.778, 2.185, -4.365], [-6.295, 2.183, -4.362], [-3.777, 0.732, -3.852], [-5.037, 2.912, -3.85], [-1.261, 0.732, -3.853], [-2.518, 2.91, -3.851], [-6.298, 0.729, -3.85], [-7.556, 2.909, -3.851], [-3.777, 0.727, -2.313], [-5.036, 2.907, -2.313], [-1.259, 0.727, -2.313], [-2.518, 2.907, -2.313], [-6.294, 0.727, -2.313], [-7.553, 2.907, -2.313], [-2.518, 1.454, -1.799], [-3.777, 3.634, -1.799], [0.0, 1.454, -1.799], [-1.259, 3.634, -1.799], [-5.036, 1.454, -1.799], [-6.294, 3.634, -1.799], [-2.518, 1.454, -0.257], [-3.777, 3.634, -0.257], [0.0, 1.454, -0.257], [-1.259, 3.634, -0.257], [-5.036, 1.454, -0.257], [-6.294, 3.634, -0.257], [-1.259, 2.18, 0.257], [-2.518, 4.361, 0.257], [-6.294, 2.18, 0.257], [0.0, 4.361, 0.257], [-3.777, 2.18, 0.257], [-5.036, 4.361, 0.257], [-1.259, 2.18, 1.799], [-2.518, 4.361, 1.799], [-6.294, 2.18, 1.799], [0.0, 4.361, 1.799], [-3.777, 2.18, 1.799], [-5.036, 4.361, 1.799], [0.0, 2.907, 2.313], [-1.259, 0.727, 2.313], [-5.036, 2.907, 2.313], [-6.294, 0.727, 2.313], [-2.518, 2.907, 2.313], [-3.777, 0.727, 2.313], [0.002, 2.906, 3.85], [-1.26, 0.726, 3.848], [-5.033, 2.904, 3.849], [-6.292, 0.726, 3.852], [-2.519, 2.905, 3.85], [-3.776, 0.724, 3.852], [-2.517, 1.45, 4.36], [-6.291, 3.633, 4.365], [-5.032, 1.452, 4.361], [-0.001, 1.45, 4.362], [-1.258, 3.634, 4.366], [-3.777, 3.634, 4.363], [-6.29, 3.634, 5.908], [-1.255, 3.633, 5.909], [-7.55, 1.452, 5.906], [-3.774, 3.633, 5.902], [-2.515, 1.451, 5.903], [-5.031, 1.451, 5.905], [-6.291, 2.178, 6.416], [-3.773, 2.18, 6.415], [-1.258, 2.177, 6.415], [-7.55, -0.001, 6.42], [-2.517, -0.002, 6.414], [-5.031, 4.36, 6.419], [-7.546, -0.0, 7.96], [-6.288, 2.178, 7.96], [-2.516, -0.004, 7.954], [-3.772, 2.177, 7.957], [-5.029, 4.36, 7.959], [-1.257, 2.176, 7.958], [-2.515, 2.904, 8.47], [-5.03, 2.906, 8.472], [-1.257, 0.722, 8.47], [-3.771, 0.725, 8.472], [-7.55, 2.905, 8.472], [-6.289, 0.724, 8.471], [-2.511, 2.906, 10.014], [-6.288, 0.724, 10.013], [-3.773, 0.729, 10.014], [-5.032, 2.906, 10.015], [-1.255, 0.721, 10.016], [0.008, 2.907, 10.02], [-7.546, 1.452, 10.505], [-3.77, 3.635, 10.503], [-1.253, 3.629, 10.514], [-5.031, 1.454, 10.512], [-2.512, 1.453, 10.516], [-6.284, 3.634, 10.516], [-3.76, 3.636, 11.893], [-7.546, 1.45, 11.891], [-2.512, 1.454, 11.893], [-5.024, 1.454, 11.884], [-1.251, 3.63, 11.885], [-6.283, 3.631, 11.89], [-3.783, 3.629, 14.422], [-0.006, 1.448, 14.422], [-5.044, 1.451, 15.296], [-1.267, 3.631, 15.296], [-2.527, 1.451, 15.82], [-6.304, 3.631, 15.82], [-3.792, 3.634, 16.98], [-0.015, 1.453, 16.98], [-5.05, 1.452, 17.733], [-1.274, 3.633, 17.733], [-2.535, 1.453, 18.579], [-6.311, 3.633, 18.579], [-3.793, 3.632, 19.459], [-0.016, 1.452, 19.459], [-1.277, 3.632, 20.278], [-5.054, 1.452, 20.278], [-2.535, 1.452, 21.096], [-6.311, 3.632, 21.096], [-0.019, 1.453, 21.977], [-3.796, 3.633, 21.977], [-1.278, 3.633, 22.821], [-5.054, 1.452, 22.821]]}, "structure_relaxed_in_r2scan": {"lattice_angstrom": [[0.0, 4.361, 0.0], [-7.553, 0.0, 0.0], [-2.517, 1.44, 42.004]], "species": ["Rh", "Rh", "Ga", "Ga", "Rh", "Rh", "Ga", "Ga", "F", "F", "F", "F", "F", "F", "C", "C", "C", "C", "C", "C", "C", "C", "C", "C", "C", "C", "C", "C", "C", "C", "C", "C", "C", "C", "C", "C", "C", "C", "C", "C", "C", "C", "C", "C", "C", "C", "C", "C", "C", "C", "C", "C", "C", "C", "C", "C", "C", "C", "C", "C", "C", "C", "C", "C", "C", "C", "C", "C", "C", "C", "C", "C", "C", "C", "C", "C", "C", "C", "C", "C", "C", "C", "C", "C", "C", "C", "C", "C", "C", "C", "C", "C", "C", "C", "C", "C", "C", "C", "C", "C", "C", "C", "C", "C", "C", "C", "C", "C", "C", "C", "C", "C", "C", "C", "C", "C", "C", "C", "C", "C", "C", "C", "C", "C", "C", "C", "C", "C", "C", "C", "C", "C", "C", "C", "C", "C", "C", "C", "C", "C", "C", "C", "C", "C", "C", "C", "F", "F", "F", "F", "F", "F", "Ga", "Ga", "Rh", "Rh", "Ga", "Ga", "Rh", "Rh", "Ga", "Ga", "Rh", "Rh", "Ga", "Ga", "Rh", "Rh", "Ga", "Ga", "Rh", "Rh", "Ga", "Ga"], "cartesian_positions_angstrom": [[0.009, 4.376, -17.813], [-3.765, 2.195, -17.813], [-5.034, 4.376, -16.641], [-1.257, 2.196, -16.655], [-6.292, 2.196, -16.118], [-2.516, 4.376, -16.117], [0.0, 4.376, -15.249], [-3.77, 2.196, -15.249], [-6.294, 2.186, -11.891], [-5.041, -0.004, -11.892], [-7.553, -0.005, -11.889], [-2.516, -0.005, -11.892], [-3.775, 2.186, -11.888], [-1.26, 2.185, -11.89], [-6.295, 2.183, -10.53], [-5.037, 0.001, -10.528], [-2.517, 0.001, -10.53], [-1.258, 2.181, -10.529], [-3.776, 2.182, -10.527], [-7.554, 0.001, -10.528], [-6.296, 0.73, -10.027], [-5.036, 2.908, -10.027], [-1.26, 0.728, -10.028], [-0.001, 2.909, -10.027], [-2.517, 2.909, -10.028], [-3.776, 0.728, -10.027], [-6.294, 0.729, -8.48], [0.002, 2.909, -8.479], [-5.037, 2.908, -8.478], [-1.259, 0.727, -8.48], [-3.778, 0.728, -8.479], [-2.521, 2.909, -8.48], [-0.0, 1.454, -7.967], [-2.518, 1.455, -7.967], [-6.294, 3.638, -7.963], [-5.037, 1.455, -7.964], [-3.779, 3.637, -7.963], [-1.26, 3.634, -7.968], [-7.554, 1.455, -6.426], [-2.517, 1.455, -6.426], [-3.776, 3.636, -6.423], [-5.036, 1.455, -6.424], [-6.295, 3.634, -6.423], [-1.261, 3.634, -6.427], [-1.259, 2.182, -5.912], [-7.556, 0.001, -5.913], [-2.517, 0.002, -5.91], [-6.295, 2.181, -5.91], [-5.036, 0.001, -5.912], [-3.776, 2.182, -5.912], [-1.258, 2.181, -4.37], [-0.001, 0.0, -4.369], [-5.036, -0.0, -4.368], [-2.516, 0.0, -4.366], [-3.775, 2.18, -4.369], [-6.295, 2.18, -4.367], [-3.776, 0.727, -3.855], [-5.035, 2.906, -3.855], [-1.258, 0.73, -3.854], [-2.517, 2.907, -3.855], [-6.295, 0.726, -3.855], [-7.554, 2.908, -3.854], [-3.777, 0.727, -2.313], [-5.036, 2.907, -2.313], [-1.259, 0.727, -2.313], [-2.518, 2.907, -2.313], [-6.294, 0.727, -2.313], [-7.553, 2.907, -2.313], [-2.518, 1.454, -1.799], [-3.777, 3.634, -1.799], [0.0, 1.454, -1.799], [-1.259, 3.634, -1.799], [-5.036, 1.454, -1.799], [-6.294, 3.634, -1.799], [-2.518, 1.454, -0.257], [-3.777, 3.634, -0.257], [0.0, 1.454, -0.257], [-1.259, 3.634, -0.257], [-5.036, 1.454, -0.257], [-6.294, 3.634, -0.257], [-1.259, 2.18, 0.257], [-2.518, 4.361, 0.257], [-6.294, 2.18, 0.257], [0.0, 4.361, 0.257], [-3.777, 2.18, 0.257], [-5.036, 4.361, 0.257], [-1.259, 2.18, 1.799], [-2.518, 4.361, 1.799], [-6.294, 2.18, 1.799], [0.0, 4.361, 1.799], [-3.777, 2.18, 1.799], [-5.036, 4.361, 1.799], [0.0, 2.907, 2.313], [-1.259, 0.727, 2.313], [-5.036, 2.907, 2.313], [-6.294, 0.727, 2.313], [-2.518, 2.907, 2.313], [-3.777, 0.727, 2.313], [0.0, 2.908, 3.855], [-1.26, 0.727, 3.855], [-5.035, 2.907, 3.854], [-6.293, 0.728, 3.855], [-2.518, 2.907, 3.854], [-3.776, 0.727, 3.854], [-2.519, 1.453, 4.368], [-6.293, 3.635, 4.367], [-5.034, 1.454, 4.368], [-0.0, 1.453, 4.367], [-1.26, 3.634, 4.368], [-3.777, 3.635, 4.368], [-6.292, 3.634, 5.909], [-1.259, 3.635, 5.91], [-7.553, 1.454, 5.911], [-3.775, 3.634, 5.911], [-2.517, 1.453, 5.911], [-5.034, 1.454, 5.911], [-6.294, 2.181, 6.423], [-3.775, 2.18, 6.425], [-1.258, 2.181, 6.422], [-7.552, -0.001, 6.422], [-2.517, 0.001, 6.426], [-5.034, 4.361, 6.425], [-7.551, 0.0, 7.963], [-6.292, 2.18, 7.964], [-2.517, -0.0, 7.967], [-3.776, 2.18, 7.966], [-5.034, 4.362, 7.965], [-1.259, 2.18, 7.963], [-2.517, 2.906, 8.478], [-5.034, 2.908, 8.478], [-1.257, 0.727, 8.478], [-3.776, 0.727, 8.479], [-7.552, 2.907, 8.478], [-6.293, 0.727, 8.479], [-2.515, 2.908, 10.026], [-6.293, 0.728, 10.026], [-3.775, 0.726, 10.026], [-5.036, 2.909, 10.025], [-1.258, 0.724, 10.025], [0.002, 2.906, 10.027], [-7.553, 1.453, 10.525], [-3.776, 3.632, 10.526], [-1.256, 3.632, 10.528], [-5.033, 1.455, 10.526], [-2.516, 1.454, 10.528], [-6.294, 3.636, 10.527], [-3.776, 3.628, 11.891], [-7.556, 1.458, 11.888], [-2.519, 1.461, 11.891], [-5.028, 1.462, 11.888], [-1.256, 3.626, 11.889], [-6.294, 3.63, 11.888], [-3.816, 3.637, 15.089], [-0.04, 1.456, 15.09], [-5.073, 1.456, 15.949], [-1.297, 3.637, 15.95], [-2.554, 1.456, 16.46], [-6.331, 3.636, 16.46], [-3.82, 3.635, 17.645], [-0.042, 1.455, 17.647], [-5.073, 1.455, 18.383], [-1.296, 3.635, 18.384], [-2.552, 1.455, 19.218], [-6.328, 3.635, 19.219], [-3.796, 3.635, 20.113], [-0.02, 1.455, 20.116], [-1.273, 3.635, 20.918], [-5.05, 1.455, 20.918], [-2.527, 1.455, 21.721], [-6.304, 3.635, 21.721], [0.004, 1.455, 22.618], [-3.772, 3.635, 22.614], [-1.251, 3.635, 23.453], [-5.029, 1.455, 23.453]]}}], "notes_on_the_results": {"notes": ["the search could add or remove atoms at the chemical potentials given, as if from a reservoir, and the interface energy includes what that gained; had the two crystals been their only source, with pure elements left over, the same cells would give −4.01 J/m², or less if those elements reacted in turn"]}, "run_times": ["structure search with the learned potential PET-MAD, 2 runs (135 to 174 atoms): 1,484 to 1,649 s each on 16 vCPUs (AMD EPYC).", "r²SCAN relaxation in our DFT code, 2 runs (135 to 174 atoms): 318 to 639 s each on 16 vCPUs (AMD EPYC).", "r²SCAN single point in our DFT code, 2 runs (135 to 174 atoms): 442 to 676 s each on 16 vCPUs (AMD EPYC, Intel Xeon)."]}